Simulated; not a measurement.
{"formula": "Ni6GaGe", "space_group": "P4/mmm", "property": "plasma frequency and Fermi velocity", "method": {"name": "r²SCAN", "program": "The DFT code and BoltzTraP2 26.3.1", "known_error": "In our tests on 28 metals, its plasma frequencies missed the measured ones by 13% in the median and were mostly too high, most of all in the magnets Fe and FeSn, at 1.7 and 2.6 times the measured."}, "notes": ["BoltzTraP2 interpolated the bands from 231 irreducible k-points. The sums over the Fermi surface are at 300 K, without spin–orbit coupling. The plasma frequency is Drude's, unscreened. All electrons are taken to have one mean free path λ, which isn't calculated. Correlations that make electrons heavier are left out.", "These are the figures of the magnetic order that is given, and can change much with that order."], "caution": "The crystal's structure or ground state is in some doubt; see the notes after the results.", "values": {"plasma_frequency_eV": 2.65, "rms_fermi_velocity_1e5_m_per_s": 2.08, "resistivity_times_mean_free_path_1e-16_ohm_m2": 17.2, "lowest_plasma_frequency_eV": 2.61, "highest_plasma_frequency_eV": 2.68, "resistivity_times_mean_free_path_along_best_axis_1e-16_ohm_m2": 17.1, "resistivity_times_mean_free_path_along_worst_axis_1e-16_ohm_m2": 17.4, "spin_polarisation_of_current_percent": 0}, "structure": {"cell": {"a": 5, "c": 3.536}, "sites": [["Ni", "2e", 0, 0.5, 0.5], ["Ni", "4j", 0.2505, 0.2505, 0], ["Ga", "1b", 0, 0, 0.5], ["Ge", "1d", 0.5, 0.5, 0.5]], "relaxed_in": "r²SCAN", "starting_structure": "a calculated one from the Alexandria database"}, "ground_state": {"method": "r²SCAN", "program": "dft", "energy_above_hull_meV_per_atom": 0, "magnetic_order": "ferromagnetic"}, "notes_on_the_results": {"notes": ["The plasma frequency is 2.68 eV in the ab plane and 2.61 along c, with a root mean square of 2.65.", "The resistivity times λ is 17.1 × 10⁻¹⁶ Ω m² in the ab plane and 17.4 along c, with a harmonic mean of 17.2.", "The mean plasma frequency is 1.88 eV for the majority spin and 1.87 eV for the minority spin, which add in squares. In these sums the two spins have 0.08 and 0.61 states per eV and atom, with root-mean-square velocities of 4.30 and 1.56 × 10⁵ m/s. With one relaxation time, the current's spin polarisation is 0%.", "The remaining notes are on the crystal's structure and ground state.", "DFT often gives a metal weak moments that the real one lacks, so this one's may not be real."]}, "run_times": {"this_property": ["r²SCAN single point with band energies, 3 runs (8 atoms, 980 k-points, spin-polarised): from 11 s (bands at 90 k-points) to 23 s (bands at 320 k-points) on 16 vCPUs (AMD EPYC), summing to 49 s.", "BoltzTraP2, band interpolation and Boltzmann transport, 2 runs (8 atoms, 13 bands): 7 s (90 irreducible k-points) and 9 s (231 irreducible k-points) on 4 vCPUs (AMD EPYC).", "Together these used 14 vCPU-minutes."]}}